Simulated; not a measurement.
{"material": "amorphous SiO₂/largely crystalline HfO₂ with an oxide layer of 50% Ce and 50% Ge", "family": "dipole layers between amorphous silica and largely crystalline hafnia", "design": {"dopant": "Ge", "codopant": "Ce", "share": 50}, "added_cations_1e14_per_cm2": {"Ce": 3.63, "Ge": 3.63}, "method": "Learned potentials made this structure. NEP89 quenched the two films, and PET-MAD relaxed them, and then, with every mass set to 25 u, melted the middle of the stack at 5000 K, held it at 3200 K for 4.5 ps, cooled it to 1400 K in 9 ps and then to 100 K, and relaxed it. r²SCAN at 500 eV (PAW, Γ point, dipole correction) then relaxed it for up to 12 steps, towards 0.12 eV/Å. Atoms tagged 0 stayed where the potentials put them, and those tagged 2 moved as one body. The undoped stacks' and crystalline oxides' values were calculated beforehand in the DFT code, with the same PAW files. A threshold shift is the vacuum step of a blank, which is the same stack with a layer of HfO₂, less this stack's.", "check_against_measurements": "This method missed its check: for six elements, differences between mean shifts were 0.32 V off, where 0.25 was allowed and predicting no change gives 0.44. That supports a large change's direction, and not its size. The other quantities are unchecked. No measured shift was compared for Ce. No measured shift was compared for Ge.", "limits": "There is no silicon channel, gate metal or fixed charge, and the layer was put at the interface by hand. The potentials have no explicit long-range electrostatics. PET-MAD's energies favour large dipoles more than r²SCAN's do, so it probably exaggerates differences between layers. The slab's free faces can set its gap. The melt's height is fixed by an assumed volume for each oxide, which the added thickness mostly repeats.", "note": "This is one small glass. Its step scatters from glass to glass by 0.6 to 1.2 V, depending on the layer, so only the mean of many is a prediction. A state's shares are as the DFT code divides it among the atoms, and another division would give other shares.", "zero_of_the_shifts": "The blank only adds HfO₂ to HfO₂, which should shift nothing, yet its vacuum step lies 0.26 ± 0.05 V from that of the stack with no layer, for an unknown cause. So the zero of these shifts is unsure by about that much, and those from the blank were mostly more negative than the measured ones.", "threshold_shift_of_all_cells_V": {"mean": -0.392, "standard_error": 0.061, "cells": 122, "mean_from_the_stack_with_no_layer": -0.126}, "r2SCAN": {"vacuum_step_hafnia_less_silica_eV": -0.403, "slab_gap_eV": 0.961, "highest_filled_state_shares": {"O": 0.94, "Si": 0.0, "Hf": 0.06, "Ce": 0.0, "Ge": 0.0}, "lowest_empty_state_shares": {"O": 0.04, "Si": 0.0, "Hf": 0.0, "Ce": 0.95, "Ge": 0.0}, "threshold_shift_V": -0.613, "largest_force_left_eV_per_angstrom": 0.713, "dopants": {"Ce": {"effective_coordination_number": 4.48, "oxygen_bond_angstrom": 2.209, "share_of_its_oxygens_on_Si": 0.33, "share_of_its_oxygens_on_Hf": 0.56}, "Ge": {"effective_coordination_number": 4.43, "oxygen_bond_angstrom": 1.81, "share_of_its_oxygens_on_Si": 0.19, "share_of_its_oxygens_on_Hf": 0.62}}, "Si_O_Si_bridges": 44, "oxygens_on_one_Si": 8, "O_O_bonds": 0}, "structure_from_the_learned_potentials": {"cell_angstrom": [10.5, 10.5, 29.0], "elements": "O Si O O O Si Si Si Si O O Si O O O O Si O O O O O O Si O Si O O O O O Si O O O O Si O O Si O O Si O Si Si O O O Si Si Si Si O Si Si O Si O O O Si Si O O O O O O O O O O Hf O O O Hf Hf Hf O O O Hf O O O O Hf Hf Hf Hf O Hf Hf O O O O O Hf Hf O O O Hf Hf Hf O O O O O O O Hf O O O O O O O Hf O O Hf Hf Hf O O Hf O O O O Hf O O O O O O Hf O O O Ce O Ce O O Ce O O O O O Ge O Ge O Ce Ge O O Ge O", "tags": "100111011111110000011000110101110111101010111000010100011101000001110001222211122121211111112122112221212221222211121112211212122111221122112212111111111111111111111111", "positions_angstrom": [[4.404, 1.098, 11.149], [4.524, 10.298, 5.684], [1.972, 4.996, 6.23], [2.96, 10.49, 9.316], [2.703, 2.536, 9.912], [10.385, 1.674, 16.593], [3.104, 3.962, 6.8], [0.312, 5.2, 10.976], [5.373, 10.3, 11.196], [0.74, 8.748, 10.258], [8.058, 8.266, 11.101], [0.702, 9.72, 11.6], [1.627, 0.596, 11.41], [7.441, 3.69, 10.61], [4.598, 0.019, 7.322], [3.506, 0.895, 5.021], [0.924, 6.164, 6.695], [7.426, 4.479, 6.077], [9.435, 8.549, 8.394], [9.882, 4.043, 11.649], [6.918, 0.105, 11.562], [1.912, 10.171, 6.626], [0.801, 6.593, 8.264], [9.848, 1.529, 6.028], [1.367, 5.548, 12.183], [7.304, 6.821, 11.312], [3.828, 8.836, 5.46], [6.98, 6.989, 18.402], [4.62, 3.964, 6.133], [3.543, 4.835, 10.93], [1.171, 4.529, 9.798], [0.003, 7.631, 9.284], [3.237, 8.404, 7.978], [8.059, 2.941, 13.132], [5.912, 7.14, 12.038], [3.621, 5.351, 13.602], [2.904, 1.067, 10.491], [7.57, 10.186, 7.277], [7.975, 5.656, 12.256], [2.565, 8.672, 6.504], [9.647, 10.203, 11.889], [9.697, 3.078, 6.435], [8.252, 4.05, 11.991], [4.74, 9.459, 12.4], [4.646, 7.89, 12.699], [2.15, 1.126, 5.904], [9.974, 0.565, 7.341], [9.91, 5.659, 6.311], [6.497, 2.114, 6.664], [2.734, 4.125, 9.715], [7.138, 0.727, 6.094], [8.288, 9.886, 11.068], [8.919, 4.444, 6.783], [8.658, 4.427, 8.401], [4.135, 9.626, 8.607], [7.298, 4.631, 9.29], [5.284, 9.468, 9.751], [2.997, 5.748, 12.171], [6.092, 4.233, 8.279], [1.151, 9.044, 12.981], [2.488, 2.455, 6.8], [8.942, 10.105, 8.159], [6.124, 3.7, 6.736], [1.508, 7.546, 6.021], [8.492, 1.073, 5.249], [7.1, 6.154, 9.832], [8.581, 0.095, 9.637], [10.013, 6.491, 10.389], [3.309, 4.565, 8.265], [6.03, 0.002, 5.148], [0.724, 1.404, 5.171], [3.499, 6.736, 18.345], [3.544, 2.675, 22.161], [5.294, 3.791, 22.443], [0.047, 5.202, 21.961], [5.287, 5.162, 23.912], [0.56, 6.305, 17.992], [6.998, 0.142, 19.855], [7.098, 5.444, 19.849], [7.047, 1.208, 23.552], [7.044, 10.452, 21.97], [8.654, 9.472, 20.261], [1.793, 10.412, 23.924], [5.324, 2.644, 18.68], [7.041, 7.926, 22.153], [5.556, 9.189, 20.157], [1.824, 9.288, 20.355], [2.234, 7.324, 15.451], [1.884, 7.904, 18.87], [3.26, 0.379, 19.863], [0.178, 5.15, 19.843], [3.105, 3.158, 16.448], [3.532, 5.202, 21.961], [0.724, 5.994, 16.003], [8.798, 3.79, 22.445], [8.791, 5.165, 23.912], [2.708, 2.737, 14.387], [5.319, 3.975, 20.301], [8.799, 10.413, 23.922], [5.294, 10.413, 23.925], [5.292, 9.043, 22.452], [3.526, 5.231, 19.836], [3.541, 10.451, 21.968], [1.134, 2.724, 16.435], [0.046, 2.675, 22.163], [3.538, 6.453, 23.546], [1.794, 3.793, 22.449], [10.456, 0.03, 19.656], [0.046, 10.453, 21.964], [0.04, 7.927, 22.156], [5.298, 2.355, 23.972], [1.786, 7.606, 23.976], [8.735, 4.004, 20.36], [5.277, 6.421, 20.148], [3.588, 1.51, 18.016], [3.545, 1.206, 23.552], [7.274, 7.608, 14.9], [2.663, 5.06, 16.015], [5.583, 8.738, 16.851], [1.797, 2.355, 23.979], [5.292, 7.603, 23.974], [6.633, 0.083, 15.172], [1.799, 6.529, 20.246], [7.039, 6.456, 23.541], [5.154, 1.328, 20.21], [7.037, 5.201, 21.957], [5.161, 7.843, 18.689], [8.792, 9.043, 22.448], [0.046, 1.204, 23.552], [6.346, 0.895, 18.047], [0.192, 0.557, 17.67], [9.043, 7.48, 17.96], [7.048, 2.676, 22.158], [8.788, 7.605, 23.973], [10.313, 1.082, 15.043], [1.875, 4.045, 20.332], [1.79, 9.043, 22.449], [3.54, 7.926, 22.162], [1.551, 1.24, 19.954], [7.132, 3.773, 18.422], [1.791, 5.163, 23.923], [8.795, 2.356, 23.979], [0.084, 8.747, 18.574], [0.04, 6.457, 23.546], [0.061, 4.638, 14.691], [2.696, 10.38, 15.554], [3.864, 4.016, 18.186], [7.204, 2.422, 15.155], [3.353, 7.299, 11.898], [4.527, 0.137, 16.526], [10.272, 7.771, 15.852], [10.258, 3.818, 18.402], [0.969, 9.349, 15.089], [5.075, 2.453, 16.121], [8.247, 9.173, 17.169], [8.547, 5.964, 16.655], [3.477, 9.348, 18.415], [7.05, 4.446, 15.038], [7.014, 6.044, 15.752], [4.517, 7.762, 14.288], [3.775, 6.336, 15.139], [8.986, 6.424, 19.736], [0.823, 2.939, 13.909], [8.76, 3.0, 18.696], [8.739, 1.417, 19.525], [5.243, 5.996, 16.161], [7.083, 9.045, 15.903], [8.874, 2.33, 16.858]]}, "structure_after_r2SCAN": {"cell_angstrom": [10.5, 10.5, 29.0], "elements": "O Si O O O Si Si Si Si O O Si O O O O Si O O O O O O Si O Si O O O O O Si O O O O Si O O Si O O Si O Si Si O O O Si Si Si Si O Si Si O Si O O O Si Si O O O O O O O O O O Hf O O O Hf Hf Hf O O O Hf O O O O Hf Hf Hf Hf O Hf Hf O O O O O Hf Hf O O O Hf Hf Hf O O O O O O O Hf O O O O O O O Hf O O Hf Hf Hf O O Hf O O O O Hf O O O O O O Hf O O O Ce O Ce O O Ce O O O O O Ge O Ge O Ce Ge O O Ge O", "tags": "100111011111110000011000110101110111101010111000010100011101000001110001222211122121211111112122112221212221222211121112211212122111221122112212111111111111111111111111", "positions_angstrom": [[4.391, 1.079, 11.162], [4.524, 10.298, 5.684], [1.972, 4.996, 6.23], [2.966, 10.503, 9.308], [2.692, 2.54, 9.941], [10.397, 1.517, 16.251], [3.104, 3.962, 6.8], [0.301, 5.204, 10.933], [5.363, 10.284, 11.2], [0.757, 8.744, 10.238], [8.026, 8.249, 11.156], [0.708, 9.67, 11.606], [1.578, 0.606, 11.367], [7.371, 3.67, 10.559], [4.598, 0.019, 7.322], [3.506, 0.895, 5.021], [0.924, 6.164, 6.695], [7.426, 4.479, 6.077], [9.435, 8.549, 8.394], [9.826, 4.03, 11.483], [6.907, 0.108, 11.54], [1.912, 10.171, 6.626], [0.801, 6.593, 8.264], [9.848, 1.529, 6.028], [1.366, 5.533, 12.131], [7.257, 6.801, 11.333], [3.828, 8.836, 5.46], [7.052, 6.385, 17.78], [4.62, 3.964, 6.133], [3.543, 4.87, 10.85], [1.151, 4.517, 9.756], [0.004, 7.634, 9.276], [3.237, 8.404, 7.978], [8.104, 2.782, 12.931], [5.831, 7.112, 12.001], [3.785, 5.441, 13.419], [2.9, 1.066, 10.491], [7.57, 10.186, 7.277], [7.917, 5.589, 12.236], [2.565, 8.672, 6.504], [9.654, 10.186, 11.877], [9.697, 3.078, 6.435], [8.227, 4.002, 11.907], [4.742, 9.454, 12.422], [4.556, 7.865, 12.643], [2.15, 1.126, 5.904], [9.974, 0.565, 7.341], [9.91, 5.659, 6.311], [6.497, 2.114, 6.664], [2.711, 4.12, 9.692], [7.138, 0.727, 6.094], [8.28, 9.863, 11.079], [8.919, 4.444, 6.783], [8.658, 4.427, 8.401], [4.135, 9.626, 8.607], [7.29, 4.645, 9.274], [5.269, 9.449, 9.762], [2.981, 5.78, 12.067], [6.092, 4.233, 8.279], [1.192, 9.068, 12.976], [2.488, 2.455, 6.8], [8.942, 10.105, 8.159], [6.124, 3.7, 6.736], [1.508, 7.546, 6.021], [8.492, 1.073, 5.249], [7.101, 6.165, 9.827], [8.578, 0.066, 9.642], [10.005, 6.504, 10.374], [3.309, 4.565, 8.265], [6.03, 0.002, 5.148], [0.724, 1.404, 5.171], [3.51, 5.995, 17.756], [3.57, 1.896, 21.486], [5.32, 3.012, 21.768], [0.073, 4.422, 21.286], [5.313, 4.383, 23.237], [0.378, 5.712, 17.427], [6.987, -0.568, 19.139], [7.096, 4.797, 19.236], [7.072, 0.429, 22.877], [7.07, 9.672, 21.295], [8.676, 8.567, 19.364], [1.818, 9.633, 23.249], [5.309, 1.96, 18.084], [7.067, 7.146, 21.478], [5.484, 8.482, 19.525], [1.861, 8.492, 19.658], [2.165, 7.115, 15.718], [1.922, 7.162, 18.114], [3.39, -0.448, 19.201], [0.208, 4.359, 19.164], [3.127, 2.808, 15.629], [3.558, 4.423, 21.286], [0.476, 5.545, 15.393], [8.823, 3.011, 21.77], [8.816, 4.386, 23.238], [2.6, 2.604, 13.596], [5.288, 3.259, 19.67], [8.825, 9.633, 23.247], [5.32, 9.634, 23.25], [5.317, 8.264, 21.778], [3.528, 4.509, 19.188], [3.567, 9.672, 21.294], [1.258, 2.344, 15.861], [0.072, 1.896, 21.488], [3.563, 5.674, 22.871], [1.82, 3.013, 21.774], [10.586, -0.591, 19.032], [0.071, 9.674, 21.29], [0.066, 7.148, 21.481], [5.324, 1.576, 23.297], [1.812, 6.826, 23.301], [8.749, 3.278, 19.703], [5.294, 5.73, 19.468], [3.759, 0.72, 17.48], [3.571, 0.427, 22.877], [7.138, 7.279, 14.496], [2.538, 4.721, 15.462], [5.959, 8.62, 16.694], [1.822, 1.576, 23.304], [5.318, 6.824, 23.299], [6.756, -0.277, 14.652], [1.761, 5.754, 19.52], [7.065, 5.676, 22.866], [5.261, 0.574, 19.6], [7.062, 4.422, 21.282], [5.163, 7.145, 17.992], [8.818, 8.264, 21.774], [0.072, 0.425, 22.878], [6.67, 0.59, 17.506], [0.185, 0.188, 17.108], [9.07, 7.046, 17.72], [7.074, 1.897, 21.484], [8.813, 6.826, 23.298], [10.23, 0.837, 14.677], [1.884, 3.286, 19.647], [1.816, 8.264, 21.774], [3.565, 7.147, 21.487], [1.692, 0.469, 19.343], [7.106, 3.235, 17.812], [1.816, 4.384, 23.248], [8.821, 1.577, 23.304], [0.265, 8.274, 17.685], [0.066, 5.678, 22.871], [-0.072, 4.051, 14.223], [2.465, 10.275, 15.137], [3.882, 3.365, 17.475], [7.068, 2.045, 14.803], [3.282, 7.348, 11.774], [4.356, -0.522, 15.754], [10.299, 7.214, 14.644], [10.299, 2.799, 17.814], [0.574, 9.087, 15.136], [4.98, 1.852, 15.406], [8.658, 8.701, 16.425], [8.738, 5.681, 16.108], [3.509, 8.581, 17.683], [6.805, 4.16, 14.825], [7.051, 5.76, 15.441], [4.292, 7.803, 14.259], [3.633, 6.193, 15.072], [8.996, 5.697, 19.26], [0.637, 2.351, 13.315], [8.616, 2.25, 18.183], [8.78, 0.67, 19.069], [5.233, 5.98, 15.927], [7.25, 8.754, 15.471], [8.749, 1.868, 16.318]]}, "run_times": ["melt and quench of 2 cells with the learned potential PET-MAD, 64 runs (168 atoms): 2,917 to 5,629 s each on 4 vCPUs (AMD EPYC, Intel Xeon).", "r²SCAN relaxation, 128 runs (168 atoms): 474 to 12,619 s each on 16 vCPUs (AMD EPYC, Intel Xeon).", "HSE06 single point, 4 runs (168 atoms): 518 to 1,249 s each on 16 vCPUs (AMD EPYC, Intel Xeon)."]}